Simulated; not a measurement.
{"formula": "Sc3Zr", "space_group": "P6_3/mmc", "property": "magnetic ground state among collinear orders", "method": {"name": "r²SCAN", "program": "dft", "known_error": "On metals with no moment on V to Ni or in an f shell in our tests, it told rightly whether a magnet has a net moment or is an antiferromagnet in 4 of 7, gave moments to 7 of 18 that have no magnetic order, and made weak magnets' moments several times too large. Its competing phases and elements may have used any of our builds. Put on one zero, their energies agreed within 0.13 meV per atom in nine of ten, but about one magnetic run in fifty ended in another state."}, "notes": ["The moments are spins alone, and a site's is that within a sphere whose radius is about 0.4 of its atom's shortest bond.", "r²SCAN can give a metal moments that are too large, or that the real one lacks, and can choose the wrong order."], "caution": "Some of these results are doubtful; see the notes after them.", "values": {"magnetic_order": "ferromagnetic", "kind_of_order_is_decided_in_this_method": true, "net_moment_μB_per_formula_unit": 1.71, "magnetisation_T": 0.2, "site_moments_μB": {"Sc": 0.2, "Zr": 0.49}, "spin_polarisation_at_fermi_level_percent": -45, "list_of_orders": [{"order": "parallel spins", "energy_meV_per_magnetic_atom": 0}, {"order": "spins opposed in 1/3 of the Zr–Zr pairs at 4.60 Å (no moment on Sc)", "energy_meV_per_magnetic_atom": 13.7}, {"order": "spins opposed in 2/3 of the Zr–Zr pairs at 4.60 Å (no moment on Sc)", "energy_meV_per_magnetic_atom": 13.9}, {"order": "spins opposed in all of the Zr–Zr pairs at 4.60 Å (0.1 μB on Sc and 0.3 μB on Zr)", "energy_meV_per_magnetic_atom": 24}]}, "structure": {"cell": {"a": 6.57, "c": 5.198}, "sites": [["Sc", "6h", 0.8327, 0.6654, 0.25], ["Zr", "2c", "1/3", "2/3", 0.25]], "relaxed_in": "r²SCAN", "starting_structure": "a calculated one from the Alexandria database"}, "ground_state": {"method": "r²SCAN", "program": "dft", "energy_above_hull_meV_per_atom": 36}, "notes_on_the_results": {"notes": ["By their coarse meshes of k-points, the list's energies can be several meV off.", "The polarisation is averaged over about 0.1 eV, and is negative since it favours the minority spin.", "Another structure of this formula, one from OQMD in space group Pmmn, lies 7 meV per atom below the crystal.", "This is the lowest state found from 31 collinear starts. The list's distances and energies, per Zr, are from rougher runs with fewer k-points, on the structure relaxed from parallel spins. With the two compared states relaxed and with the full k-points, the best other state lies 7.2 meV per Zr higher. Most of the moment lies outside the spheres of the atoms that count as magnetic, so these energies aren't couplings between those atoms' spins. The list leaves out further states, from +27 up."]}}